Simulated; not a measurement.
{"molecule": "SiH3(SiMe3)", "what": "The cross section and rate for the ionisation of (trimethylsilyl)silane by electrons, with its polarisability, in the gas", "formula": "C3H12Si2", "ligands": {"SiMe3": "trimethylsilyl"}, "about": "Each species is calculated as one molecule in vacuum, in its lowest form found. Molecules are chosen to fill series, and some have never been made.", "series": ["The ions of MH3(SiMe3), in the gas", "The ions of Si(SiMe3)X3, in the gas", "The ions of SiH3X, in the gas"], "method": {"structure": "The lowest form found of the neutral, a singlet, from starts that the learned potential OrbMol-v2 proposed. It was relaxed in ωB97X-D3(BJ), in PySCF.", "cross_section": "The binary-encounter-Bethe (BEB) model of Kim and Rudd (Phys. Rev. A 50, 3954), a formula with no fitted constant, on the binding and kinetic energies of Hartree–Fock orbitals from PySCF 2.15.1. Those are in def2-TZVP. The level with the largest share (96%) of the orbital that ωB97X-D3(BJ)'s ion lacks is moved to ωB97M-V's vertical ionisation energy, as is any that lies above that, and the others keep Hartree–Fock's energies, which are often too deep. The rates depend strongly on those levels, so they're rougher than the peak. It's the total over all the ions that a collision gives, but leaves out excitation followed by autoionisation. Orbitals of like energies are listed together. Atoms beyond Ne have that basis uncontracted, and SBKJC core potentials, after Huo and Kim (Chem. Phys. Lett. 319, 576). Ionisation from those cores is left out.", "on_G₀W₀'s_levels": "The same sum, on ωB97X-D3(BJ)'s orbitals in that basis, with their binding energies from PySCF's G₀W₀ (density-fitted, by analytic continuation), and with no level moved. Each estimates a band of the photoelectron spectrum, without spin–orbit coupling, though beyond about 20 eV a real band often breaks up into satellites. Levels that DFT puts deeper than 40 eV only keep DFT's energies, and are marked so. A level's make-up is Löwdin's, in the free atoms' orbitals.", "dipole_and_polarisability": "ωB97M-V without its VV10 term, in PySCF, with all electrons in x2c-TZVPPall and diffuse functions. The polarisability is the electronic part alone, from the dipole in small static fields."}, "checks_against_measurements": ["On 13 measured peak cross sections of main-group molecules (etchants, CO2 and halides of Si, Ga, Ge and Sn), BEB on Hartree–Fock's levels is off by a mean of 1.54 Å² (20.6%), and it misses the limits that were set beforehand (20% in values, 50% in their differences, and 85% of those with the right sign). Its mean signed error is -9.8%, and its largest is 3.71 Å². Its differences between related molecules are 38% off, and 10 of the 11 that are clearly not zero have the right sign. On those 13, BEB on G₀W₀'s levels is off by 22.7%, and misses the limits too. On 7 more (alcohols, oxides of nitrogen and C2H2), which are too few to judge, the two are off by 12.5% and 20.6%, or 16.1% and 19.5% with a rough value for SiMe4.", "The rates, and the cross sections away from the peak, aren't checked.", "On 240 measured photoelectron bands up to 20 eV, of 50 small closed-shell molecules with no metal (matched in order), G₀W₀ is off by a mean of 0.24 eV (1.6%) and at most 1.0 eV, which passes the limit of 3% that was set beforehand. On 58 measured first bands of closed shells, many with heavy atoms, G₀W₀ is off by a mean of 0.15 eV (1.3%) and at most 0.5 eV, which passes the limit of 3% that was set beforehand. Radicals' aren't checked.", "On 16 measured polarisabilities (of hydrides, halides, three metallocenes and OsO4), ωB97M-V is off by a mean of 0.31 Å³ (3.6%), which passes the limit of 6% that was set beforehand, as do its trends. It had no case like this one, so this counts as unchecked."], "vertical_ionisation_energy_eV": {"ωB97M-V": 9.53, "PBE0-D3(BJ)": 9.33, "r²SCAN-D4": 9.24, "B2GP-PLYP-D3(BJ)": 9.47, "CCSD(T)": 9.61}, "Hartree–Fock_orbitals_[binding_eV,kinetic_eV,electrons]": [[10.2, 18.4, 2, "moved to the ionisation energy"], [11.8, 27.8, 4], [12.9, 15.1, 4], [14.5, 26.6, 2], [14.8, 25.4, 4], [15.4, 23.4, 6], [16.8, 18.4, 2], [19.6, 9.5, 2], [25.1, 33.0, 4], [26.4, 28.0, 2], [304.9, 435.9, 6]], "BEB_cross_section_Å²": {"10 eV": 0.0927, "12 eV": 0.537, "15 eV": 2.13, "20 eV": 6.18, "30 eV": 11.8, "50 eV": 15.9, "70 eV": 16.4, "100 eV": 15.6, "200 eV": 11.9, "500 eV": 6.75, "1000 eV": 4.04}, "its_peak": {"eV": 67, "Å²": 16.4}, "BEB_rate_coefficient_for_Maxwellian_electrons_m³_per_s": {"kT = 2 eV": {"value": 3.7e-16, "with_the_methods'_highest_and_lowest_ionisation_energies": [3.6e-16, 4.1e-16]}, "kT = 3 eV": {"value": 3.2e-15, "with_the_methods'_highest_and_lowest_ionisation_energies": [3.1e-15, 3.4e-15]}, "kT = 5 eV": {"value": 2.2e-14, "with_the_methods'_highest_and_lowest_ionisation_energies": [2.2e-14, 2.2e-14]}, "kT = 10 eV": {"value": 1.2e-13, "with_the_methods'_highest_and_lowest_ionisation_energies": [1.2e-13, 1.2e-13]}}, "on_G₀W₀'s_levels": {"G₀W₀_levels_[binding_eV,kinetic_eV,electrons,make-up]": [[9.8, 18.8, 2, "61% Si 3p"], [11.1, 28.3, 4, "65% C 2p"], [12.3, 15.5, 4, "56% H 1s, 37% Si 3p"], [13.7, 27.3, 2, "58% C 2p, 40% H 1s"], [14.0, 25.8, 4, "58% C 2p, 37% H 1s"], [14.5, 23.6, 6, "57% C 2p, 34% H 1s"], [15.5, 18.6, 2, "46% C 2p, 25% Si 3s"], [17.9, 9.7, 2, "50% Si 3s, 33% H 1s"], [22.2, 33.9, 4, "52% C 2s, 37% H 1s"], [23.0, 27.9, 2, "48% C 2s, 32% H 1s"], [279.0, 435.5, 6, "99% C 1s", "DFT's"]], "BEB_cross_section_Å²": {"10 eV": 0.0343, "12 eV": 0.614, "15 eV": 2.7, "20 eV": 7.31, "30 eV": 13.4, "50 eV": 17.6, "70 eV": 18.0, "100 eV": 17.0, "200 eV": 12.8, "500 eV": 7.26, "1000 eV": 4.33}, "its_peak": {"eV": 64, "Å²": 18.0}, "BEB_rate_coefficient_for_Maxwellian_electrons_m³_per_s": {"kT = 2 eV": 4.2e-16, "kT = 3 eV": 3.7e-15, "kT = 5 eV": 2.5e-14, "kT = 10 eV": 1.3e-13}, "agreement": "Its first level, at 9.81 eV, is 3% above ωB97M-V's vertical ionisation energy. Its peak is 10% above that on Hartree–Fock's levels, and its rate at kT = 3 eV is 18% above theirs."}, "in_ωB97M-V": {"dipole_moment_D": 1.27, "mean_polarisability_Å³": 14.5}, "atoms_in_ωB97X-D3(BJ)_Å": "Si 0.000 0.000 0.000; H -0.226 -1.431 -0.354; H -1.246 0.749 -0.335; H 1.087 0.516 -0.882; C -0.850 -0.421 3.310; Si 0.554 0.242 2.255; C 2.125 -0.721 2.611; C 0.825 2.060 2.630; H -1.032 -1.488 3.106; H -1.786 0.125 3.117; H -0.611 -0.317 4.381; H 1.993 -1.793 2.395; H 2.965 -0.354 2.001; H 2.407 -0.621 3.672; H 1.642 2.476 2.020; H 1.088 2.202 3.691; H -0.083 2.649 2.425", "run_times": ["ωB97X-D3(BJ) relaxations of a neutral species, with its vibrations, and its single points in four functionals and with spin–orbit coupling, and its ions at that structure, its Hartree–Fock orbitals and its dipole in small fields, in PySCF (17 atoms): 359 s on 8 vCPUs (AMD EPYC).", "ωB97X-D3(BJ) single points of a neutral and its cation, with the neutral's Hartree–Fock orbitals and G0W0 levels, in PySCF (17 atoms): 71 s on 4 vCPUs (Intel Xeon)."]}